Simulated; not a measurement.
{"formula": "MgTi2O4", "space_group": "P1", "property": "Bader charges", "method": {"name": "r²SCAN+U (U = 1.4 eV on Ti), with Bader's analysis of the density", "program": "our DFT code", "known_error": "In our tests on over 100 crystals, our DFT code's and VASP's mean charges of an element differed by 0.01 e in the median, and by about 0.3 e at most, in perchlorates, where our DFT code's match a calculation with all the electrons."}, "notes": ["Sites are numbered by element in the order of the structure's list, and are given only where an element's atoms differ by 0.05 e or more.", "A Bader charge is not an oxidation state: in a salt it's usually smaller, and in an alloy it also counts how the atoms share the space.", "Our own script averages the atoms' charges, and gives any maximum of the density on a bond between two like atoms of a non-metal or metalloid to those atoms.", "The remaining notes are on the crystal's structure and ground state.", "r²SCAN+U can choose the wrong magnetic order, or give one to a crystal that really has none.", "A U can give moments to a compound with one d electron that really has none, as it does the metal SrVO₃, and VO₂, whose ions really pair.", "With a U, an order of the d orbitals can distort a crystal far more than it really does."], "caution": "The crystal's structure or ground state is in some doubt; see the notes after the results.", "values": {"mean_charges_e": {"Mg": 1.75, "Ti": 2.03, "O": -1.45}, "charges_of_unlike_sites_e": {"O1": -1.45, "O2": -1.42, "O3": -1.46, "O4": -1.5, "O5": -1.45, "O6": -1.51, "O7": -1.45, "O8": -1.45, "O9": -1.46, "O10": -1.46, "O11": -1.43, "O12": -1.45, "O13": -1.42, "O14": -1.45, "O15": -1.51, "O16": -1.38, "O17": -1.45, "O18": -1.45, "O19": -1.46, "O20": -1.46, "O21": -1.45, "O22": -1.45, "O23": -1.44, "O24": -1.45}, "mean_basin_volumes_Å3": {"Mg": 5.2, "Ti": 8.2, "O": 14.2}}, "structure": {"cell": {"a": 6.029, "b": 6.053, "c": 14.862, "alpha": 89.86, "beta": 89.87, "gamma": 60.17}, "sites": [["Mg", "1a", 0, 0, 0], ["Mg", "1a", 0.0014, 0.9959, 0.754], ["Mg", "1a", 0.3348, 0.3259, 0.7114], ["Mg", "1a", 0.3392, 0.3273, 0.0853], ["Mg", "1a", 0.3438, 0.3231, 0.3349], ["Mg", "1a", 0.6748, 0.656, 0.4166], ["Ti", "1a", 0.0061, 0.4982, 0.8756], ["Ti", "1a", 0.0121, 0.9879, 0.3756], ["Ti", "1a", 0.171, 0.1587, 0.5437], ["Ti", "1a", 0.1707, 0.6582, 0.5425], ["Ti", "1a", 0.334, 0.8276, 0.2112], ["Ti", "1a", 0.4959, 0.4957, 0.875], ["Ti", "1a", 0.497, 0.0035, 0.8769], ["Ti", "1a", 0.6651, 0.6681, 0.0433], ["Ti", "1a", 0.671, 0.6558, 0.668], ["Ti", "1a", 0.6733, 0.155, 0.5423], ["Ti", "1a", 0.84, 0.3315, 0.2078], ["Ti", "1a", 0.8438, 0.8254, 0.21], ["O", "1a", 0.0129, 0.9755, 0.618], ["O", "1a", 0.02, 0.4804, 0.6237], ["O", "1a", 0.1637, 0.6757, 0.2922], ["O", "1a", 0.1682, 0.6398, 0.7966], ["O", "1a", 0.1742, 0.1394, 0.2876], ["O", "1a", 0.1872, 0.1657, 0.7991], ["O", "1a", 0.3139, 0.8395, 0.4588], ["O", "1a", 0.3324, 0.3383, 0.4687], ["O", "1a", 0.3331, 0.3315, 0.9538], ["O", "1a", 0.3572, 0.8091, 0.9548], ["O", "1a", 0.4852, 0.0115, 0.6234], ["O", "1a", 0.5062, 0.5147, 0.1326], ["O", "1a", 0.5066, 0.4671, 0.6204], ["O", "1a", 0.5176, 0.9657, 0.1258], ["O", "1a", 0.6448, 0.1888, 0.7981], ["O", "1a", 0.6643, 0.6689, 0.7972], ["O", "1a", 0.6794, 0.6671, 0.2838], ["O", "1a", 0.7071, 0.156, 0.2924], ["O", "1a", 0.8136, 0.8304, 0.9545], ["O", "1a", 0.8237, 0.3659, 0.9588], ["O", "1a", 0.8378, 0.8476, 0.4646], ["O", "1a", 0.86, 0.3023, 0.4643], ["O", "1a", 0.983, 0.4973, 0.1316], ["O", "1a", 0.9944, 0.9914, 0.1347]], "relaxed_in": "r²SCAN+U (U = 1.4 eV on Ti)", "starting_structure": "a calculated one from the Alexandria database"}, "ground_state": {"method": "r²SCAN+U", "program": "our DFT code", "energy_above_hull_meV_per_atom": 13, "magnetic_order": "ferromagnetic", "kind_of_order_is_decided_in_this_method": false}, "notes_on_the_results": {"notes": ["The remaining notes are on the crystal's structure and ground state.", "The crystal's relaxation began in space group P3m1 with 42 atoms in the primitive cell, and didn't keep that symmetry.", "The crystal lies 13 meV per atom above another structure of this formula, one from the Materials Project in space group P4_1.", "The magnetic order is undecided, since the runs disagree on how the lowest states rank.", "The magnetic order is in doubt, since the runs that ranked the orders may have filled the orbitals differently."]}, "run_times": {"this_property": ["Our DFT code, r²SCAN+U single point with Bader charges (42 atoms, 96 k-points, spin-polarised): 6.0 min on 16 vCPUs (Intel Xeon)."]}}